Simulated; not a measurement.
{"material": "amorphous SiO₂/largely crystalline HfO₂ with an oxide layer of 75% Ce and 25% Sr", "family": "dipole layers between amorphous silica and largely crystalline hafnia", "design": {"dopant": "Sr", "codopant": "Ce", "share": 75}, "added_cations_1e14_per_cm2": {"Ce": 5.44, "Sr": 1.81}, "method": "Learned potentials made this structure. NEP89 quenched the two films, and PET-MAD relaxed them, and then, with every mass set to 25 u, melted the middle of the stack at 5000 K, held it at 3200 K for 4.5 ps, cooled it to 1400 K in 9 ps and then to 100 K, and relaxed it. r²SCAN at 500 eV (PAW, Γ point, dipole correction) then relaxed it for up to 12 steps, towards 0.12 eV/Å. Atoms tagged 0 stayed where the potentials put them, and those tagged 2 moved as one body. The undoped stacks' and crystalline oxides' values were calculated beforehand in the DFT code, with the same PAW files. A threshold shift is the vacuum step of a blank, which is the same stack with a layer of HfO₂, less this stack's.", "check_against_measurements": "This method missed its check: for six elements, differences between mean shifts were 0.32 V off, where 0.25 was allowed and predicting no change gives 0.44. That supports a large change's direction, and not its size. The other quantities are unchecked. No measured shift was compared for Ce. Measured with Sr alone, in other stacks: the most negative of five caps of unknown dose (Kirsch et al., Applied Physics Letters, 2008), whose shifts were 0.25 to 0.6 V in size (Sivasubramani et al., VLSI Symposium 2007).", "limits": "There is no silicon channel, gate metal or fixed charge, and the layer was put at the interface by hand. The potentials have no explicit long-range electrostatics. PET-MAD's energies favour large dipoles more than r²SCAN's do, so it probably exaggerates differences between layers. The slab's free faces can set its gap. The melt's height is fixed by an assumed volume for each oxide, which the added thickness mostly repeats.", "note": "This is one small glass. Its step scatters from glass to glass by 0.6 to 1.2 V, depending on the layer, so only the mean of many is a prediction. A state's shares are as the DFT code divides it among the atoms, and another division would give other shares.", "zero_of_the_shifts": "The blank only adds HfO₂ to HfO₂, which should shift nothing, yet its vacuum step lies 0.26 ± 0.05 V from that of the stack with no layer, for an unknown cause. So the zero of these shifts is unsure by about that much, and those from the blank were mostly more negative than the measured ones.", "threshold_shift_of_all_cells_V": {"mean": -0.599, "standard_error": 0.063, "cells": 122, "mean_from_the_stack_with_no_layer": -0.347}, "r2SCAN": {"vacuum_step_hafnia_less_silica_eV": -0.567, "slab_gap_eV": 1.12, "highest_filled_state_shares": {"O": 0.96, "Si": 0.0, "Hf": 0.04, "Ce": 0.0, "Sr": 0.0}, "lowest_empty_state_shares": {"O": 0.05, "Si": 0.0, "Hf": 0.0, "Ce": 0.95, "Sr": 0.0}, "threshold_shift_V": 0.02, "largest_force_left_eV_per_angstrom": 0.112, "dopants": {"Ce": {"effective_coordination_number": 5.19, "oxygen_bond_angstrom": 2.253, "share_of_its_oxygens_on_Si": 0.22, "share_of_its_oxygens_on_Hf": 0.74}, "Sr": {"effective_coordination_number": 6.04, "oxygen_bond_angstrom": 2.545, "share_of_its_oxygens_on_Si": 0.27, "share_of_its_oxygens_on_Hf": 0.73}}, "Si_O_Si_bridges": 45, "oxygens_on_one_Si": 7, "O_O_bonds": 0}, "structure_from_the_learned_potentials": {"cell_angstrom": [10.5, 10.5, 29.0], "elements": "O O Si Si O O O O O Si O O O Si Si Si O O Si O Si O O Si O Si O Si O O O O O O O Si Si O Si O Si Si Si O O O Si Si O Si O O O O Si O O Si O O O O O O Si O O O O O Si O Hf O O O O Hf Hf Hf O O O O O Hf O Hf O Hf O O O O Hf Hf O O Hf O O O Hf Hf Hf O O O O Hf O O Hf O O Hf Hf O O O O O O O O Hf O Hf O O O O Hf O O O Hf Hf O Hf O O Hf O Ce Sr Ce Ce O O O O O O O Ce O Ce O O O Ce O O Sr O", "tags": "0101110001010011111010110011101101100000001000010100000110111011010100112212122211112121211122221212111212221122211211221221111211121221222112121111111111111111111111", "positions_angstrom": [[4.548, 9.423, 6.13], [9.832, 3.45, 9.212], [1.286, 8.733, 8.739], [0.469, 2.378, 9.663], [0.38, 0.582, 14.634], [3.609, 1.52, 10.633], [8.358, 1.677, 8.3], [8.595, 7.397, 7.593], [8.01, 4.345, 7.405], [3.989, 6.332, 10.112], [7.079, 8.586, 5.64], [10.435, 1.198, 10.669], [4.397, 6.359, 8.517], [4.321, 5.8, 7.02], [3.948, 8.402, 12.232], [3.366, 0.809, 12.036], [8.835, 8.556, 10.082], [7.41, 4.644, 10.901], [8.829, 5.445, 11.363], [0.946, 1.65, 8.282], [9.338, 7.332, 9.055], [2.76, 8.645, 8.051], [5.938, 1.205, 9.535], [5.266, 2.394, 13.54], [8.089, 6.135, 5.414], [7.242, 4.876, 6.061], [7.555, 9.249, 12.583], [4.592, 2.12, 9.509], [4.285, 9.999, 12.188], [6.336, 0.711, 5.158], [4.046, 7.85, 10.698], [2.515, 5.68, 10.313], [6.229, 2.314, 7.197], [4.964, 5.576, 11.221], [2.162, 4.625, 12.76], [0.662, 1.818, 6.671], [0.393, 9.435, 6.064], [3.767, 2.085, 8.132], [6.037, 2.273, 5.6], [2.039, 2.406, 6.095], [8.977, 3.139, 7.869], [6.831, 1.205, 8.198], [0.622, 10.355, 11.266], [0.237, 0.528, 5.765], [6.647, 10.227, 7.577], [4.456, 2.57, 5.459], [3.451, 2.866, 6.714], [8.734, 8.54, 11.745], [1.895, 8.942, 5.622], [1.578, 4.715, 11.239], [9.952, 2.892, 6.586], [6.951, 3.549, 5.088], [3.434, 4.455, 6.997], [9.718, 8.455, 5.471], [8.378, 7.651, 6.006], [3.72, 1.79, 13.28], [1.555, 3.264, 10.469], [3.227, 8.516, 6.477], [10.122, 9.426, 12.14], [0.05, 5.191, 11.476], [1.818, 0.363, 12.279], [3.613, 6.975, 6.15], [1.571, 3.781, 20.215], [5.139, 3.623, 9.716], [6.135, 9.835, 6.08], [8.93, 5.997, 9.786], [0.512, 7.299, 8.916], [0.015, 7.932, 15.469], [0.296, 9.447, 7.677], [5.799, 5.492, 6.454], [5.891, 4.24, 11.034], [1.397, 9.542, 10.115], [1.591, 0.096, 22.382], [5.426, 8.85, 21.903], [1.438, 7.218, 20.324], [0.222, 0.1, 23.855], [9.772, 5.58, 16.307], [9.428, 1.846, 23.482], [1.59, 7.096, 22.381], [9.428, 8.844, 23.485], [7.786, 3.192, 16.415], [6.859, 3.631, 20.174], [4.449, 9.78, 18.908], [5.065, 3.62, 14.554], [5.471, 7.099, 23.861], [6.363, 9.443, 14.278], [8.282, 0.096, 23.91], [1.186, 6.742, 16.769], [2.703, 1.846, 22.098], [0.385, 5.371, 19.71], [4.398, 4.333, 18.831], [10.188, 3.384, 14.982], [0.223, 7.099, 23.856], [8.282, 3.596, 23.909], [4.175, 8.845, 23.486], [6.839, 7.096, 22.387], [2.74, 7.726, 15.525], [0.175, 5.352, 21.898], [0.916, 0.815, 18.163], [7.951, 1.846, 22.099], [1.409, 10.046, 19.89], [6.864, 0.235, 20.274], [5.845, 5.415, 19.704], [1.59, 3.596, 22.381], [4.18, 0.728, 17.432], [8.282, 7.095, 23.912], [5.471, 0.098, 23.86], [7.951, 5.347, 22.098], [4.641, 7.256, 19.486], [2.661, 3.466, 18.505], [7.953, 8.845, 22.099], [5.471, 3.598, 23.861], [4.175, 5.346, 23.487], [2.448, 7.954, 17.955], [1.746, 5.37, 15.27], [4.176, 1.845, 23.488], [6.413, 8.825, 19.718], [1.622, 5.213, 18.071], [0.176, 8.85, 21.898], [5.425, 5.351, 21.904], [10.281, 7.052, 18.411], [0.222, 3.597, 23.854], [3.03, 3.597, 23.909], [0.942, 2.716, 17.353], [2.781, 1.49, 18.864], [7.45, 1.88, 19.302], [6.5, 5.579, 17.835], [6.84, 0.095, 22.388], [2.233, 0.277, 16.651], [9.39, 4.441, 18.939], [8.72, 4.581, 12.895], [3.03, 0.096, 23.91], [3.061, 8.5, 19.683], [0.175, 1.851, 21.896], [2.704, 8.846, 22.095], [5.983, 1.699, 17.971], [9.427, 5.346, 23.483], [6.839, 3.596, 22.387], [5.424, 1.851, 21.903], [9.586, 3.686, 17.104], [6.545, 8.63, 17.777], [3.03, 7.096, 23.908], [10.341, 8.676, 19.587], [2.703, 5.346, 22.097], [3.463, 6.059, 14.1], [8.619, 1.647, 14.36], [1.449, 9.467, 14.731], [4.8, 7.784, 16.836], [8.809, 6.962, 12.183], [9.259, 1.682, 18.464], [2.516, 7.996, 12.884], [6.201, 1.146, 13.948], [10.391, 9.632, 17.749], [3.765, 2.69, 16.785], [5.02, 7.87, 13.343], [10.184, 5.301, 14.122], [8.448, 8.931, 19.331], [5.727, 3.91, 16.724], [5.738, 3.07, 12.141], [7.995, 9.998, 15.398], [6.993, 7.002, 20.351], [8.508, 8.441, 16.73], [4.555, 5.828, 15.903], [4.856, 9.896, 15.892], [1.988, 2.618, 15.029], [6.703, 7.819, 15.436]]}, "structure_after_r2SCAN": {"cell_angstrom": [10.5, 10.5, 29.0], "elements": "O O Si Si O O O O O Si O O O Si Si Si O O Si O Si O O Si O Si O Si O O O O O O O Si Si O Si O Si Si Si O O O Si Si O Si O O O O Si O O Si O O O O O O Si O O O O O Si O Hf O O O O Hf Hf Hf O O O O O Hf O Hf O Hf O O O O Hf Hf O O Hf O O O Hf Hf Hf O O O O Hf O O Hf O O Hf Hf O O O O O O O O Hf O Hf O O O O Hf O O O Hf Hf O Hf O O Hf O Ce Sr Ce Ce O O O O O O O Ce O Ce O O O Ce O O Sr O", "tags": "0101110001010011111010110011101101100000001000010100000110111011010100112212122211112121211122221212111212221122211211221221111211121221222112121111111111111111111111", "positions_angstrom": [[4.548, 9.423, 6.13], [9.821, 3.453, 9.216], [1.286, 8.733, 8.739], [0.497, 2.419, 9.646], [0.558, 0.672, 14.571], [3.612, 1.616, 10.615], [8.358, 1.677, 8.3], [8.595, 7.397, 7.593], [8.01, 4.345, 7.405], [4.004, 6.374, 10.094], [7.079, 8.586, 5.64], [10.522, 1.261, 10.71], [4.397, 6.359, 8.517], [4.321, 5.8, 7.02], [4.111, 8.452, 12.144], [3.457, 0.843, 11.989], [8.882, 8.593, 10.03], [7.382, 4.774, 10.921], [8.846, 5.503, 11.355], [0.946, 1.65, 8.282], [9.349, 7.342, 9.039], [2.76, 8.645, 8.051], [5.938, 1.225, 9.533], [5.383, 2.455, 13.428], [8.089, 6.135, 5.414], [7.242, 4.876, 6.061], [7.62, 9.363, 12.441], [4.618, 2.172, 9.485], [4.403, 10.053, 12.088], [6.336, 0.711, 5.158], [4.216, 7.894, 10.62], [2.5, 5.814, 10.288], [6.229, 2.314, 7.197], [4.89, 5.542, 11.237], [2.212, 4.64, 12.676], [0.662, 1.818, 6.671], [0.393, 9.435, 6.064], [3.767, 2.085, 8.132], [6.037, 2.273, 5.6], [2.039, 2.406, 6.095], [8.977, 3.139, 7.869], [6.831, 1.205, 8.198], [0.701, 10.392, 11.258], [0.237, 0.528, 5.765], [6.647, 10.227, 7.577], [4.456, 2.57, 5.459], [3.451, 2.866, 6.714], [8.804, 8.599, 11.681], [1.895, 8.942, 5.622], [1.606, 4.779, 11.174], [9.952, 2.892, 6.586], [6.951, 3.549, 5.088], [3.434, 4.455, 6.997], [9.718, 8.455, 5.471], [8.378, 7.651, 6.006], [3.849, 1.785, 13.25], [1.598, 3.354, 10.367], [3.227, 8.516, 6.477], [10.195, 9.456, 12.105], [0.085, 5.255, 11.434], [1.924, 0.362, 12.258], [3.613, 6.975, 6.15], [1.878, 3.89, 20.009], [5.188, 3.681, 9.612], [6.135, 9.835, 6.08], [8.94, 6.008, 9.766], [0.512, 7.299, 8.916], [0.246, 8.032, 15.32], [0.296, 9.447, 7.677], [5.799, 5.492, 6.454], [5.895, 4.272, 10.966], [1.438, 9.576, 10.09], [1.907, 0.217, 22.159], [5.742, 8.971, 21.68], [1.74, 7.339, 20.104], [0.539, 0.221, 23.632], [10.009, 5.674, 16.161], [9.744, 1.967, 23.26], [1.907, 7.217, 22.158], [9.744, 8.966, 23.262], [8.004, 3.325, 16.246], [7.146, 3.763, 19.934], [4.732, 9.918, 18.737], [5.184, 3.762, 14.331], [5.787, 7.22, 23.638], [6.546, 9.54, 14.194], [8.599, 0.217, 23.688], [1.442, 6.84, 16.615], [3.019, 1.967, 21.876], [0.686, 5.474, 19.525], [4.689, 4.455, 18.618], [10.386, 3.47, 14.852], [0.54, 7.22, 23.633], [8.599, 3.718, 23.686], [4.492, 8.966, 23.263], [7.156, 7.217, 22.164], [2.973, 7.786, 15.37], [0.492, 5.473, 21.675], [1.196, 0.931, 17.966], [8.267, 1.968, 21.876], [1.702, 10.163, 19.674], [7.187, 0.348, 20.049], [6.134, 5.542, 19.499], [1.907, 3.717, 22.159], [4.464, 0.849, 17.266], [8.598, 7.216, 23.689], [5.788, 0.219, 23.637], [8.268, 5.468, 21.875], [4.921, 7.386, 19.259], [2.952, 3.582, 18.309], [8.27, 8.967, 21.876], [5.788, 3.719, 23.638], [4.491, 5.467, 23.264], [2.73, 8.094, 17.765], [1.948, 5.454, 15.12], [4.492, 1.966, 23.265], [6.702, 8.951, 19.509], [1.936, 5.332, 17.881], [0.493, 8.972, 21.676], [5.741, 5.472, 21.681], [10.565, 7.162, 18.237], [0.539, 3.719, 23.631], [3.347, 3.718, 23.686], [1.218, 2.839, 17.183], [3.066, 1.597, 18.665], [7.706, 2.003, 19.095], [6.73, 5.758, 17.606], [7.156, 0.216, 22.165], [2.505, 0.398, 16.459], [9.691, 4.554, 18.765], [8.785, 4.619, 12.862], [3.347, 0.217, 23.687], [3.348, 8.639, 19.502], [0.492, 1.972, 21.674], [3.02, 8.968, 21.872], [6.233, 1.826, 17.778], [9.743, 5.467, 23.261], [7.156, 3.718, 22.164], [5.741, 1.973, 21.68], [9.829, 3.749, 16.95], [6.784, 8.777, 17.571], [3.346, 7.217, 23.686], [10.635, 8.791, 19.396], [3.019, 5.468, 21.874], [3.639, 6.1, 13.933], [8.806, 1.765, 14.192], [1.687, 9.593, 14.693], [5.037, 7.827, 16.692], [8.864, 7.03, 12.157], [9.502, 1.819, 18.205], [2.682, 7.991, 12.761], [6.359, 1.27, 13.899], [10.691, 9.74, 17.548], [4.028, 2.8, 16.585], [5.181, 7.94, 13.258], [10.336, 5.4, 14.002], [8.737, 9.021, 19.061], [5.963, 4.053, 16.51], [5.789, 3.002, 11.961], [8.198, 10.096, 15.242], [7.286, 7.123, 20.123], [8.749, 8.525, 16.581], [4.763, 5.902, 15.744], [5.06, 9.946, 15.741], [2.186, 2.754, 14.878], [6.946, 7.885, 15.273]]}, "run_times": ["melt and quench of 2 cells with the learned potential PET-MAD, 64 runs (166 atoms): 2,033 to 5,588 s each on 4 vCPUs (AMD EPYC, Intel Xeon).", "r²SCAN relaxation, 128 runs (166 atoms): 487 to 14,001 s each on 16 vCPUs (AMD EPYC, Intel Xeon).", "HSE06 single point, 4 runs (166 atoms): 531 to 1,068 s each on 16 vCPUs (AMD EPYC, Intel Xeon)."]}